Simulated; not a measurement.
{"film": "amorphous In–Ga–Zn oxide (In:Ga:Zn = 1:4:1)", "defect": "one added H", "method": "Plane-wave PAW DFT in VASP 6.6.1, with the potentials In_d, Ga_d_GW, Zn, O and H, at 450 eV, in a periodic amorphous cell of about 72 metal atoms, made self-consistent at the one k-point (¼, ¼, ¼). Each run begins with a rough one in PBEsol, which in a charged cell gives a BRMIX warning, as it starts from neutral atoms. Every run is a single point at a structure that r²SCAN relaxed in our DFT code, in a cell that a learned potential had quenched. A defect's structure is a minimum from a search about one site. It needn't be the lowest there, nor its charge the stable one. The cell has one defect for about 100 O, and a uniform background cancels any charge. Its O are matched to the perfect film's by the least movement, which also names any vacant site, and a distance from the defect is from the nearest of that site and its H. r²SCAN and LAK are meta-GGAs, and HSE06 is a screened hybrid. A quadrupole coupling, as NMR sees it, is C_Q = eQV_zz/h, where V_zz is the largest principal value in size of the electric field gradient at the nucleus, with the atoms at rest and no spin. η is that tensor's asymmetry, from 0 to 1, and near 1 the sign of C_Q means little. Q is 2.85783 for ²H, −25.58 for ¹⁷O, 772 for ¹¹⁵In, 107 for ⁷¹Ga and 122 for ⁶⁷Zn, in mb (Pyykkö, Mol. Phys. 116, 1328, 2018), the last good to 8%. The cores are frozen, so their polarisation is left out. The atoms described are any H, any hydroxyl's O, the nearest metal to any H on metal and, where electrons are trapped, the nearby metal or pair of metals whose spheres gain most s electrons in r²SCAN. Beside an H, those must also match the metals that hold the electrons in our DFT code. If that leaves no O or no metal, the most changed one is added, which is that within 4 Å whose 1s level the defect moves most, up or down. In, Ga and Zn count as bonded to O within 2.65, 2.35 and 2.5 Å, and to H within 2.45, 2.2 and 2.25, and H to O within 1.3.", "film's_making": "The film is modelled by 8 cubic, periodic and stoichiometric cells of 174 atoms, with no surface and no hydrogen of their own. A learned potential cooled each from a melt, at 10 K/ps from 1,900 to 700 K, at no pressure. r²SCAN relaxed the cells to zero pressure, though a cube keeps a shear stress of about 1 GPa, and aged them: it put a vacancy (neutral, and +2) or a proton at each O, or a hydride beside each metal atom, relaxed, undid that and relaxed again, and kept any form that was over 0.04 eV lower with no O–O or metal–metal bond. A wider search can still find lower ones. A sputtered or ALD film isn't made so, and its structure may differ.", "known_errors": "Against PySCF's r²SCAN with all electrons in 11 small molecules, the gradients at In, Ga and Zn were on average 10 to 12% too small with the usual potentials, and 2 to 4% with semicore ones, which free the next s and p shells. With either they were about 4% too small at O, and 3% too large at H. In four cells of amorphous InGaZnO₄, semicore potentials raised In's by 10%, Ga's by 9% and Zn's by 4%. No value here is corrected for that. In five defects' cells with the usual potentials, a cutoff of 600 eV or four k-points moved an element's in r²SCAN by under 1% on average. No larger cell was tried, and no second code has repeated a film.", "lab_check": "Against seven measured couplings of Zn, Ga and O in crystalline oxides and hydroxides, r²SCAN's median miss was 20%, which misses our bar of 15%, LAK's 20% and HSE06's 18%. r²SCAN's were 20 to 26% too small at three Ga, 43% at the one Zn, and up to 17% too large at three O. With semicore potentials, which we tried afterwards, its median miss was 18%. We found none at In or H, or in a film.", "series": "Quadrupole couplings: added H atoms in amorphous In–Ga–Zn oxide (In:Ga:Zn = 1:4:1)", "cell": {"name": "cell 6, site 126", "atoms_with_no_defect": "In12 Ga48 Zn12 O102", "side_Å": 13.08, "film's_density_g/cm³": 5.53}, "charge": "−1", "hydrogen_is": "H on metal", "atoms_within_4_Å_of_the_defect_or_described_below,_by_their_numbers_in_this_cell,_xyz_in_Å": "H 174: 0.00 0.00 0.00; In 0: 1.29 -0.30 -1.25; O 75: -0.33 0.04 -2.64; O 161: 2.60 0.68 0.13; O 116: 0.05 0.32 2.69; O 137: 1.20 -2.35 -0.90; In 10: 2.11 0.16 2.12; O 149: 0.64 2.70 -1.22; O 135: -1.78 2.38 -0.72; O 114: -0.95 -2.53 1.47; Ga 18: -0.84 1.88 -2.31; Ga 36: -0.24 -1.51 2.82; Ga 32: 0.71 -3.07 0.72; O 94: 1.53 -1.95 2.11; O 91: -2.93 -0.31 1.43; Ga 48: -0.44 3.24 0.37; O 126: 1.12 2.86 1.35; Ga 22: 2.33 2.51 -0.09; In 5: -2.69 -2.28 0.25; In 11: -3.19 1.52 0.52; O 153: -1.58 2.79 1.89; In 1: -1.64 -1.67 -2.89; O 97: -3.25 -1.03 -1.58; O 107: -1.58 -3.15 -1.36; Ga 58: -0.54 1.96 3.20; O 154: 2.69 0.29 -2.92", "about_this_form": ["This form came from a search for H on metal, which usually isn't the lowest at this charge: in r²SCAN a hydroxyl beside a metal–metal bond is often lower.", "The film doesn't go back once this defect is undone, so its changes include a lasting rearrangement."], "nuclei": [{"nucleus": "²H of atom 174", "is": "an H on metal", "neighbours_(and_how_many_O_each_metal_has)": "In at 1.83 Å (4 O); nearest O at 2.66 and 2.69 Å", "C_Q_MHz": {"r²SCAN": 0.041, "LAK": 0.043, "HSE06": 0.042}, "η": {"r²SCAN": 0.05, "LAK": 0.06, "HSE06": 0.05}}, {"nucleus": "¹⁷O of atom 94", "is": "the most changed O within 4 Å", "neighbours_(and_how_many_O_each_metal_has)": "Ga at 1.96 Å (4 O), Ga at 1.96 Å (4 O), In at 2.19 Å (5 O), Zn at 2.21 Å (5 O)", "from_the_defect_Å": 3.25, "in_the_perfect_film": "Ga at 1.84 Å (4 O), Zn at 2.03 Å (4 O), In at 2.07 Å (5 O)", "moved_from_there_Å": 0.3, "in_the_perfect_film_in_r²SCAN": {"C_Q_MHz": 5.65, "η": 0.94}, "C_Q_MHz": {"r²SCAN": -3.2, "LAK": -3.08, "HSE06": -3.33}, "η": {"r²SCAN": 0.66, "LAK": 0.7, "HSE06": 0.65}}, {"nucleus": "¹¹⁵In of atom 0", "is": "the nearest metal to an H on metal", "neighbours": "O at 2.09, 2.15, 2.16 and 2.25 Å; H at 1.83 Å; nearest metal Ga at 3.21 Å", "from_the_defect_Å": 1.83, "in_the_perfect_film": "O at 2.02, 2.06, 2.07 and 2.08 Å; nearest metal Ga at 3.32 Å", "moved_from_there_Å": 0.4, "in_the_perfect_film_in_r²SCAN": {"C_Q_MHz": -177, "η": 0.82}, "C_Q_MHz": {"r²SCAN": 141, "LAK": 141, "HSE06": 147}, "η": {"r²SCAN": 0.56, "LAK": 0.62, "HSE06": 0.62}}], "other_atoms_within_4_Å": {"columns": "the atom (and its neighbours), its distance from the defect in Å, C_Q in MHz in the perfect film in r²SCAN, the same here in r²SCAN, LAK and HSE06, and η here in r²SCAN", "rows": ["O 75 (In2GaZn, was In2Ga) 2.66 5.51 -2.40 -2.33 -2.51 0.88", "O 161 (In2Ga) 2.69 5.88 5.21 4.88 5.37 0.46", "O 116 (InGa2) 2.71 6.11 6.54 6.19 6.74 0.60", "O 137 (InGa2) 2.80 6.26 5.78 5.41 5.99 0.30", "In 10 (5 O) 3.00 179 297 291 313 0.51", "O 149 (Ga3Zn) 3.03 -1.96 -1.95 -1.86 -2.00 0.80", "O 135 (InGa2) 3.05 4.22 3.93 3.69 4.10 0.53", "O 114 (InGa2) 3.07 5.55 5.18 4.81 5.40 0.10", "Ga 18 (5 O) 3.09 -14.5 -19.3 -19.6 -19.9 0.63", "Ga 36 (4 O) 3.21 24.1 27.7 27.7 28.5 0.48", "Ga 32 (4 O) 3.23 -18.9 23.3 23.4 24.3 0.52", "O 91 (In2Ga, was InGa2) 3.27 5.16 3.98 3.68 4.17 0.69", "Ga 48 (5 O) 3.29 -7.5 -9.3 -9.4 -9.7 0.63", "O 126 (Ga2Zn) 3.36 2.41 2.18 2.03 2.33 0.27", "Ga 22 (5 O) 3.42 9.0 10.8 10.9 11.1 0.61", "In 5 (6 O, was 5 O) 3.54 -144 -208 -206 -219 0.52", "In 11 (5 O) 3.57 -284 233 230 246 0.70", "O 153 (In2Ga2) 3.71 3.05 3.16 3.00 3.25 0.27", "In 1 (6 O) 3.72 -133 -135 -134 -141 0.86", "O 97 (In2Ga) 3.76 4.75 4.41 4.08 4.65 0.65", "O 107 (In2Ga, was In2Ga2) 3.78 3.70 -2.80 -2.78 2.81 0.96", "Ga 58 (4 O) 3.79 25.1 19.3 19.5 -20.0 1.00", "O 154 (InGa2) 3.98 6.54 6.68 6.28 6.90 0.13"]}, "run_times": ["r²SCAN ground state, with core levels and field gradients, in VASP, 2 runs (174 to 175 atoms): 579 to 618 s each on 16 vCPUs (Intel Xeon).", "LAK ground state, with core levels and field gradients, in VASP (175 atoms): 759 s on 16 vCPUs (AMD EPYC).", "HSE06 ground state, with core levels and field gradients, in VASP (175 atoms): 3,049 s on 16 vCPUs (Intel Xeon)."]}